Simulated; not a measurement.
{"formula": "RbCaBr3", "space_group": "Pnma", "property": "large polarons", "method": {"name": "r²SCAN+rVV10, by Fröhlich's model and Feynman's solution of it, from the band masses, the Born charges and the vibrations at Γ, with the response to a field in r²SCAN", "program": "dft", "known_error": "In our tests on six simple semiconductors and halides, the electrons' coupling lay within 20% of the value that follows from measurements in five (listed by Devreese, arXiv:cond-mat/0004497) and was half of it in CuCl (whose measured phonon we took from memory), and holes, edges of d or f bands and compounds of Pb, Bi or Po weren't tested."}, "notes": ["Spin–orbit coupling is left out. Where an edge is made of the levels of Br, other than s levels, it can change that carrier's mass severalfold, and the other values change with the mass.", "Masses are in electron masses, at the polar phonons' energy from each band edge, and α is the Fröhlich coupling. The model leaves out short-range forces, which can trap a carrier whatever its α.", "Here k is in the reciprocal vectors of the cell that is given.", "The remaining notes are on the crystal's structure and ground state.", "The gap of a halide in r²SCAN+rVV10 is typically 25 to 35% too narrow, by our tests."], "values": {"electron_frohlich_coupling": 3.02, "electron_polaron_binding_meV": 65, "electron_polaron_mass_m_e": 0.65, "hole_frohlich_coupling": null, "hole_polaron_binding_meV": null, "hole_polaron_mass_m_e": null, "mean_longitudinal_polar_phonon_meV": 21}, "structure": {"cell": {"a": 8.028, "b": 11.119, "c": 7.648}, "sites": [["Rb", "4c", 0.0708, 0.25, 0.477], ["Ca", "4a", 0, 0, 0], ["Br", "4c", 0.4865, 0.25, 0.5843], ["Br", "8d", 0.1984, 0.5424, 0.6938]], "relaxed_in": "r²SCAN+rVV10", "starting_structure": "a calculated one from the Materials Cloud three-dimensional crystals database, as copied in the data set Massive Atomic Diversity"}, "ground_state": {"method": "r²SCAN+rVV10", "program": "dft", "energy_above_hull_meV_per_atom": 6, "magnetic_order": "none"}, "notes_on_the_results": {"notes": ["ε∞ is 2.86 and ε₀ is 6.41, and 1/ε∞ − 1/ε₀, as a mean over directions, is 0.193. The longitudinal polar modes that screen most lie between 10 and 31 meV.", "Electrons, at Γ: the conductivity mass is 0.34, and α uses ⟨√m⟩² = 0.34. Summed over the polar modes, α is 3.02, and with a mean phonon of 21 meV the length √(ħ/2mω) is 23.2 Å. The polaron is bound by 64.6 meV, and its mass is 0.65.", "Holes, at the zone-boundary point k = (0.5, 0, 0.5): the conductivity mass is 3.7, and α uses ⟨√m⟩² = 4.1, over 2 bands. Summed over the polar modes, α is 10.40, and with a mean phonon of 21 meV the length √(ħ/2mω) is 6.7 Å. The polaron is bound by 295 meV, and its mass is 790. The bands' mixing, which is left out, would make the polaron heavier. By direction and band, the masses run from about 2.1 to 16 or more, so one mass stands for them only roughly. The polaron's binding and mass are unsure, since so strongly coupled a carrier may well trap itself and hop, which a large polaron's model doesn't describe. None of these numbers for the holes counts as a value, since in r²SCAN+rVV10 another valley at Γ, or a flat stretch of the band, lies within 0.05 eV of their edge, and the model leaves that out.", "The remaining notes are on the crystal's structure and ground state.", "The crystal lies 6 meV per atom above another structure of this formula, one built by analogy with a form of KCaBr₃, in space group Cmcm."]}, "run_times": {"this_property": ["r²SCAN+rVV10 finite-difference Γ-point phonons with their ground state (20 atoms, 18 k-points): 92 s on 16 vCPUs (AMD EPYC).", "r²SCAN DFPT permittivity and Born charges with their ground state (20 atoms, 18 k-points, further k-points of its own for the field's response): 18 s on 16 vCPUs (AMD EPYC).", "r²SCAN+rVV10 single point with band energies, 3 runs (20 atoms, 18 k-points): from 10 s (bands at 9 k-points) to 18 s (bands at 56 k-points) on 16 vCPUs (AMD EPYC), summing to 43 s.", "r²SCAN+rVV10 single point with band energies (20 atoms, 18 k-points, bands at 6 k-points): 22 s on 4 vCPUs (AMD EPYC).", "Together these used 42 vCPU-minutes."]}}